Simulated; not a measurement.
{"title": "A matched pair for the selective deposition of HfO₂: Hf(NMe₂)₄, with AcOH as the inhibitor, on Ru(0001) and on HfO₂", "precursor": "Hf(NMe₂)₄ [tetrakis(dimethylamido)hafnium]", "inhibitor": "AcOH [acetic acid]", "co-reactant": "H₂O [water]", "series": ["Selective deposition: Hf(NMe₂)₄ [tetrakis(dimethylamido)hafnium], after AcOH [acetic acid], on two surfaces. The first is each member in turn, and the second is amorphous HfO₂ with 6.7 OH per nm²", "Selective deposition: each precursor, after AcOH [acetic acid], on two surfaces. The first is bare Ru(0001), and the second is amorphous HfO₂ with 6.7 OH per nm²", "Selective deposition: Hf(NMe₂)₄ [tetrakis(dimethylamido)hafnium], after each inhibitor, on two surfaces. The first is bare Ru(0001), and the second is amorphous HfO₂ with 6.7 OH per nm²"], "method": "Plane-wave PAW DFT, on periodic slabs. Learned potentials quenched any glass and proposed the poses and paths, and r²SCAN+rVV10 refined the lowest, so it gives the structures, bond lengths and charges. The other functionals' energies are single points on those structures, with hybrids only where the slab has a gap. A lower pose or path may exist, and only a few sorts of first reaction were searched. On a layer those were up to three sorts at what is left of the surface, and one attack on the inhibitor.", "known_errors": "Such calculations failed our test of whether they predict a measured selectivity. A kinetic rule, which we fixed beforehand, turned their energies into a call of growth on one surface, on the other, or with no selectivity. It was right for 22 of 50 published cases (44%), where always saying “no selectivity” is right for 25. Of the 25 selective cases it got 6 and had 3 backwards, and it called 9 of the other 25 selective. Where all the functionals agreed it was right for 19 of 38. On 24 further cases it got 11, as does that same guess. This tests the slabs, the energies and that rule together, and says nothing of any one energy's accuracy. The simpler comparisons of rates that are given here weren't tested themselves, and neither they nor the methods' agreement should be read as a forecast of whether or where a film grows. Each surface is one small, ideal patch, which is taken to stay as it is. A rate is that of the most reactive site that was found, however scarce, so a face with few such sites can seem as reactive as one with many. Steps, grain boundaries, dirt, later reactions, the precursor's decomposition in the gas and the growth of nuclei are left out, so a ratio of first steps' rates isn't a film's selectivity. This method's transition states missed our check against measurements: r²SCAN+rVV10 put 18 of 19, mostly of small molecules on silicon and metals, lower against the gas than experiments do, and was off by 0.38 eV on average (76% of their mean size, or 3.7 decades in a rate at 250 °C), and rev-vdW-DF2 by 0.30 eV (59%). A second check judged r²SCAN+rVV10's mean errors by pass marks that we fixed beforehand. Its measurements are mostly of small molecules, and its desorptions mostly of weakly bound ones, near 200 K. The 55 free-energy barriers to desorption from metals were 22% off, mostly too high, which passes, but is no better than guessing one value for all (rev-vdW-DF2 was 30% off, mostly too low, and misses). Without Au and Ag r²SCAN+rVV10's error is 32%, which would miss. The 31 on bare oxides and graphite were 18% off, which passes (rev-vdW-DF2 was 29% off, and misses). The 20 prefactors of desorption were 1.5 decades off, mostly too high, which only just passes, but is no better than guessing one value for all. The 16 free-energy barriers to a first reaction on metals were 26% off, mostly too low, which misses (rev-vdW-DF2 was 26% off, mostly too low, and misses). The 14 free-energy barriers to a layer's decomposition on metals were 51% off, mostly too high, which misses, and is no better than guessing one value for all (rev-vdW-DF2 was 50% off, and misses). The worst was four times too high, in a perfect layer that left its fragments no free site, and 3 more layers gave no value. The 10 chances that a precursor reacts at a collision were 4.2 decades off, too high in 8, which misses, and is no better than guessing one value for all (rev-vdW-DF2 was 4.0 decades off, too high in 8, and misses). About half of those references are our estimates from the dose that saturates a face, whereas the calculation is for its best site. The 12 chances that H₂ or CH₄ reacts at a collision with a metal were 1.6 decades off, too high in 12, which passes (rev-vdW-DF2 was 1.0 decades off, too high in 10, and passes). The 43 full layers' densities were 27% off, which misses. On metals the outcome was right for 42 of 43 molecules that react on heating, and 18 of 27 that leave whole, which misses. Another 5 of its slowest cases hadn't ended. No rate was checked for a precursor of Mo, Ru or Hf, on a native oxide, or for any precursor on a layer.", "definitions": "Energies are electronic ones, in eV, with no zero-point term. A binding energy, a top and a reaction energy count from the surface and the molecule apart, and are negative where they lie lower. A reaction's top is its highest saddle, or what stands in for one, and its products may lie higher still. Its barrier is that top above the whole molecule's bound state, as it's given. No barrier was searched between that state and the gas or a path's start, so the desorption barrier is taken as the binding's size. A reaction's values are those of the site where its path was followed, and its product may lie lower at another. A table of the fastest reaction's rates takes each method's own fastest at each temperature. But on a layer each reaction's way in from the gas was followed too, and gives the top where it's the harder step. A layer's loss counts from the intact layer, with any co-reactant apart. It's that of one of the better-held molecules, so a weaker one may go sooner, and the last ones later. A method that has no value for it is given r²SCAN+rVV10's in the fates. Those and the uptakes are a freshly dosed layer's, before any co-reactant. A star marks what is bound to the surface, and ·H a molecule or ligand that has taken up a hydrogen.", "rates": {"about": "Rates are by transition-state theory, from each named method's energies on r²SCAN+rVV10's structures, with a value for each temperature. The spread is the range of the methods' logarithms. rev-vdW-DF2 and optB88-vdW are close kin, so their agreement shows little. Gases are ideal, with their translation, rigid rotation, symmetry number and spin. Calculated vibrations are r²SCAN+rVV10's harmonic ones, of the whole molecule and of the surface's light atoms that it engages. A small imaginary one counts as real, and any under 50 cm⁻¹ is raised to that. Estimated vibrations come from a rule of ours, which turns a gas's rigid motions into soft vibrations and is fitted to calculated ones, so their prefactors are only typical ones. On 919 calculated states, most of them outside that fit, it misses the free energy's thermal part by 12% on average (about 13-fold in a rate at 280 °C), and by far more with bulky ligands, so it's shifted to match a like calculated state where there is one. For a bulky precursor that is bonded or reacting on an insulator's layer, that shift instead comes from fits of ours to how tightly its structure is held, made on about 4,000 calculated states. With each face left out in turn, they miss those states' thermal part by 5% on average (about threefold in a rate at 250 °C). They're less sure in the most crowded states, and at a top that is no saddle. On a conductor's layer the same fits are used, and are less sure, since they were made on insulators. They're corrected there by half of their mean miss on the clean face, for that precursor or else for others. Every site is taken to cover 0.2 nm², to match the calculated one, to ignore its neighbours and to trap each molecule that strikes it while it's empty. Desorption follows from that by detailed balance. “At once” marks a constant over kT/h, about 10¹³ s⁻¹, where this theory fails and no spread is given. A reaction's rate is how fast an unreacted site is converted for good, if that were its only reaction. A product can fall back until its by-product leaves, or until a further step uses it up, which is assumed to take a second. Only the time that a site spends unreacted is counted, so a rate can exceed that step's. A reaction with no barrier, whose product lies below the bound molecule, is taken straight from the gas, with no wait as that molecule, so its rate is an upper limit. A layer's group that leaves as a molecule counts as lost only once it's in the gas. An H atom that splits off an arriving molecule on a metal is assumed not to return. The rate includes the wait for a molecule, so it can't exceed the collisions, and methods that all reach that limit may still differ on the barrier. Tunnelling, other conformers and a weakly bound molecule's free gliding are left out, so the spread isn't the whole error. These are single steps on an ideal face, and not rates of growth.", "celsius": [150, 250, 350], "pressures_Pa": {"precursor": 10, "inhibitor": 100, "co-reactant": 100}}, "surfaces": {"Ru(0001)": {"is": "bare Ru(0001)", "work_function_eV": {"r²SCAN+rVV10": 5.15}}, "HfO₂": {"is": "amorphous HfO₂ with 6.7 OH per nm²", "note": "This is one patch of 1.2 nm² of one glass, whose sites differ from each other and from other patches'.", "slab's_band_edges_from_the_vacuum_eV": {"r²SCAN+rVV10": {"highest_filled": -5.69, "lowest_empty": -1.4}, "HSE06-D3(BJ)": {"highest_filled": -6.39, "lowest_empty": -1.07}}}}, "precursor_on_the_clean_surfaces": {"Ru(0001)": {"cell": "1.01 nm², 64 atoms before the gas, 3×3 k-points and 510 eV", "doubts": ["Some of these results are doubtful; see the notes after them."], "whole_molecule": {"held_by": "3 bonds between its Hf and the face's Ru and 3 bonds between its N and the face's Ru", "shortest_distances_Å": {"its Hf to the face's Ru": 2.85, "its N to the face's Ru": 2.22}, "its_most_stretched_bond": "Hf–N, by 5%", "bader_charge_of_the_bound_molecule_e": 0.01, "binding_energy_eV": {"r²SCAN+rVV10": -4.0, "rev-vdW-DF2": -3.24, "optB88-vdW": -3.21, "spread": "0.79 eV (20%)"}, "vibrations": "calculated", "desorption": {"log10_rate_constant_per_second": {"r²SCAN+rVV10": [-23.9, -14.8, -8.6], "rev-vdW-DF2": [-14.8, -7.4, -2.5], "optB88-vdW": [-14.5, -7.2, -2.3], "spread": [9.4, 7.6, 6.3]}}}, "fastest_reaction_by_r²SCAN+rVV10_at_250_C": {"equation": "Hf(NMe₂)₄ → C₈H₂₃HfN₄* + H*, by C–H scission", "doubts": ["Some of these results are doubtful; see the notes after them."], "sort": "scission of one of its C–H bonds", "lengths_at_its_top_Å": {"C–H, parting": 1.52}, "bader_charge_of_the_gas's_atoms_at_its_end_e": -0.48, "barrier_eV": {"r²SCAN+rVV10": 0.43, "rev-vdW-DF2": 0.4, "optB88-vdW": 0.49, "spread": "0.09 eV (21%)"}, "reaction_energy_eV": {"r²SCAN+rVV10": -4.51, "rev-vdW-DF2": -3.7, "optB88-vdW": -3.55, "spread": "0.96 eV (21%)"}, "vibrations": "calculated", "notes_on_the_results": {"doubts": ["On its path the molecule comes near its periodic image, so the values include that contact."]}}, "log10_rate_of_the_fastest_reaction_per_site_per_second": {"r²SCAN+rVV10": [4.1, 4.1, 4.0], "rev-vdW-DF2": [4.1, 4.1, 4.0], "optB88-vdW": [4.1, 4.1, 4.0], "spread": [0.0, 0.0, 0.0]}, "other_reactions": [{"equation": "Hf(NMe₂)₄ → Hf(NMe₂)₃* + NMe₂*", "doubts": ["Some of these results are doubtful; see the notes after them."], "r²SCAN+rVV10": {"reaction_energy_eV": -3.94}, "notes_on_the_results": {"doubts": ["At 250 °C its product mostly falls back.", "On its path the molecule comes near its periodic image, so the values include that contact."]}}], "notes_on_the_results": {"doubts": ["The bound molecule comes within 2.8 Å of its periodic image, so its energy includes that contact."]}}, "HfO₂": {"cell": "1.19 nm², 105 atoms before the gas, 1×1 k-points and 540 eV", "doubts": ["Some of these results are doubtful; see the notes after them."], "whole_molecule": {"held_by": "1 bond between its Hf and the face's O, 1 bond between its N and the face's Hf and 1 hydrogen bond between its N and the face's H", "shortest_distances_Å": {"its Hf to the face's O": 2.13, "its N to the face's Hf": 2.33, "its N to the face's H": 1.88}, "its_most_stretched_bond": "Hf–N, by 11%", "bader_charge_of_the_bound_molecule_e": 0.07, "binding_energy_eV": {"r²SCAN+rVV10": -2.19, "rev-vdW-DF2": -1.83, "optB88-vdW": -2.14, "HSE06-D3(BJ)": -2.18, "ωB97M-V": -2.24, "spread": "0.41 eV (19%)"}, "vibrations": "calculated", "desorption": {"log10_rate_constant_per_second": {"r²SCAN+rVV10": [-2.5, 2.2, 5.5], "rev-vdW-DF2": [1.7, 5.7, 8.3], "optB88-vdW": [-1.9, 2.7, 5.9], "HSE06-D3(BJ)": [-2.4, 2.3, 5.5], "ωB97M-V": [-3.2, 1.7, 5.0], "spread": [4.9, 4.0]}}}, "fastest_reaction_by_r²SCAN+rVV10_at_250_C": {"equation": "O–H* + Hf(NMe₂)₄ → O–Hf(NMe₂)₃* + HNMe₂", "doubts": ["Some of these results are doubtful; see the notes after them."], "sort": "exchange of its NMe₂ with the face's O–H", "lengths_at_its_top_Å": {"O–H, parting": 1.1, "H–N, forming": 1.5, "Hf–O, forming": 2.56}, "barrier_eV": {"r²SCAN+rVV10": 0.13, "rev-vdW-DF2": 0.16, "optB88-vdW": 0.12, "HSE06-D3(BJ)": 0.13, "ωB97M-V": 0.11, "spread": "0.05 eV (38%)"}, "desorption_barrier_of_the_by_product_eV": {"r²SCAN+rVV10": 1.08, "rev-vdW-DF2": 0.94, "optB88-vdW": 1.08, "HSE06-D3(BJ)": 0.92, "ωB97M-V": 1.17, "spread": "0.25 eV (23%)"}, "vibrations": "calculated and estimated", "notes_on_the_results": {"doubts": ["Another proposed path, which might be lower, came to nothing in DFT."]}}, "log10_rate_of_the_fastest_reaction_per_site_per_second": {"r²SCAN+rVV10": [4.1, 4.1, 4.0], "rev-vdW-DF2": [4.1, 4.1, 3.9], "optB88-vdW": [4.1, 4.1, 4.0], "HSE06-D3(BJ)": [4.1, 4.1, 4.0], "ωB97M-V": [4.1, 4.1, 4.0], "spread": [0.0, 0.0, 0.1]}, "other_reactions": [{"equation": "Hf(NMe₂)₄ → HfC₈H₂₄N₄(H)*, with what it took from the face in brackets", "no_result": "DFT followed it, but its top, its product or its rate was unsound, so its values are left out. As calculated it wasn't clearly faster than those that are given, though it might be."}, {"equation": "Hf(NMe₂)₄ → Hf(NMe₂)₃* + NMe₂*", "no_result": "DFT followed it, but its top, its product or its rate was unsound, so its values are left out. As calculated it wasn't clearly faster than those that are given, though it might be."}], "notes_on_the_results": {"doubts": ["The face has rearranged under the bound molecule, in that 1 of its Hf–O bonds parted. The binding includes that, and no barrier to it was searched for."]}}}, "inhibitor_on_the_clean_surfaces": {"Ru(0001)": {"cell": "1.01 nm², 64 atoms before the gas, 3×3 k-points and 540 eV", "whole_molecule": {"held_by": "1 bond between its O and the face's Ru", "shortest_distances_Å": {"its O to the face's Ru": 2.15}, "its_most_stretched_bond": "O–H, by 4%", "bader_charge_of_the_bound_molecule_e": -0.04, "binding_energy_eV": {"r²SCAN+rVV10": -1.11, "rev-vdW-DF2": -0.92, "optB88-vdW": -0.95, "spread": "0.19 eV (17%)"}, "vibrations": "calculated", "desorption": {"log10_prefactor_per_second_at_250_C": 16.7, "log10_rate_constant_per_second": {"r²SCAN+rVV10": [4.2, 6.6, 8.2], "rev-vdW-DF2": [6.4, 8.4, 9.7], "optB88-vdW": [6.1, 8.1, 9.5], "spread": [2.2, 1.8, 1.5]}}}, "fastest_reaction_by_r²SCAN+rVV10_at_250_C": {"equation": "AcOH → OAc* + H*, by O–H scission", "doubts": ["Some of these results are doubtful; see the notes after them."], "sort": "scission of its O–H bond", "lengths_at_its_top_Å": {"O–H, parting": 1.25}, "bader_charge_of_the_gas's_atoms_at_its_end_e": -0.89, "barrier_eV": {"r²SCAN+rVV10": 0.39, "rev-vdW-DF2": 0.41, "optB88-vdW": 0.44, "spread": "0.05 eV (13%)"}, "top_eV": {"r²SCAN+rVV10": -0.72, "rev-vdW-DF2": -0.51, "optB88-vdW": -0.51, "spread": "0.21 eV (29%)"}, "reaction_energy_eV": {"r²SCAN+rVV10": -2.26, "rev-vdW-DF2": -1.93, "optB88-vdW": -1.94, "spread": "0.33 eV (15%)"}, "vibrations": "calculated and estimated", "log10_prefactor_per_second_at_250_C": 12.8, "notes_on_the_results": {"doubts": ["Its reaction energy is that of a lower form of the product, to which no way was calculated."]}}, "log10_rate_of_the_fastest_reaction_per_site_per_second": {"r²SCAN+rVV10": [5.5, 5.5], "rev-vdW-DF2": [5.5, 5.5], "optB88-vdW": [5.5, 5.5]}, "other_reactions": [{"equation": "AcOH → C₂H₃O₂* + H*, by C–H scission", "doubts": ["Some of these results are doubtful; see the notes after them."], "r²SCAN+rVV10": {"reaction_energy_eV": -1.68}, "notes_on_the_results": {"doubts": ["Its reaction energy is that of a lower form of the product, to which no way was calculated."]}}]}, "HfO₂": {"cell": "1.19 nm², 105 atoms before the gas, 1×1 k-points and 540 eV", "whole_molecule": {"held_by": "1 bond between its O and the face's Hf and 1 hydrogen bond between its H and the face's O", "shortest_distances_Å": {"its O to the face's Hf": 2.34, "its H to the face's O": 1.51}, "its_most_stretched_bond": "O–H, by 7%", "bader_charge_of_the_bound_molecule_e": -0.03, "binding_energy_eV": {"r²SCAN+rVV10": -1.33, "rev-vdW-DF2": -1.14, "optB88-vdW": -1.29, "HSE06-D3(BJ)": -1.31, "ωB97M-V": -1.31, "spread": "0.19 eV (14%)"}, "vibrations": "calculated", "desorption": {"log10_prefactor_per_second_at_250_C": 17.5, "log10_rate_constant_per_second": {"r²SCAN+rVV10": [2.5, 7.3], "rev-vdW-DF2": [4.8, 7.2, 8.9], "optB88-vdW": [3.0, 5.8, 7.7], "HSE06-D3(BJ)": [2.8, 5.6, 7.5], "ωB97M-V": [2.7, 5.6, 7.5]}}}, "fastest_reaction_by_r²SCAN+rVV10_at_250_C": {"equation": "OH* + AcOH → OAc* + H₂O", "sort": "condensation of its O–H with the face's O–H group", "lengths_at_its_top_Å": {"O–H, parting": 1.2, "H–O, forming": 1.23, "Hf–O, forming": 2.49}, "barrier_eV": {"r²SCAN+rVV10": 0.17, "rev-vdW-DF2": 0.2, "optB88-vdW": 0.23, "HSE06-D3(BJ)": 0.21, "ωB97M-V": 0.27, "spread": "0.10 eV (59%)"}, "top_eV": {"r²SCAN+rVV10": -1.16, "rev-vdW-DF2": -0.94, "optB88-vdW": -1.06, "HSE06-D3(BJ)": -1.1, "ωB97M-V": -1.04, "spread": "0.22 eV (19%)"}, "reaction_energy_with_the_by_product_in_the_gas_eV": {"r²SCAN+rVV10": -0.66, "rev-vdW-DF2": -0.55, "optB88-vdW": -0.63, "HSE06-D3(BJ)": -0.63, "ωB97M-V": -0.67, "spread": "0.12 eV (18%)"}, "desorption_barrier_of_the_by_product_eV": {"r²SCAN+rVV10": 0.53, "rev-vdW-DF2": 0.41, "optB88-vdW": 0.46, "HSE06-D3(BJ)": 0.51, "ωB97M-V": 0.46, "spread": "0.12 eV (23%)"}, "vibrations": "calculated and estimated", "log10_prefactor_per_second_at_250_C": 13.1}, "log10_rate_of_the_fastest_reaction_per_site_per_second": {"r²SCAN+rVV10": [5.5, 5.5], "rev-vdW-DF2": [5.5, 5.5], "optB88-vdW": [5.5, 5.5], "HSE06-D3(BJ)": [5.5, 5.5], "ωB97M-V": [5.5, 5.5]}, "other_reactions": [{"equation": "AcOH → OAc* + H*, by O–H scission", "r²SCAN+rVV10": {"reaction_energy_eV": -1.57}, "notes_on_the_results": {"doubts": ["No barrier was found.", "At 250 °C its product mostly falls back."]}}]}}, "inhibitor_layers": {"Ru(0001)": {"form": "a layer of C₂H₃O₂ from AcOH, held by O–Ru bonds (AcOH → C₂H₃O₂* + ½ H₂)", "molecules_in_the_cell": 12, "molecules_per_nm2": 7.6, "height_Å": 4.6, "bonds_to_the_face": {"O–Ru": {"for_each_molecule": 2.0, "mean_Å": 2.08}}, "share_of_the_face_hidden_from_above": 0.99, "widest_opening_from_above_Å": 0.4, "widest_opening_with_one_missing_Å": 2.1, "energy_of_adding_the_first_eV": {"r²SCAN+rVV10": -1.55, "rev-vdW-DF2": -1.35, "optB88-vdW": -1.44, "spread": "0.20 eV (13%)"}, "loss_by_heat": {"equation": "C₂H₃O₂* → C₂H₃O* + O*", "doubts": ["An acid's layer on a metal may also decompose by C–H scission, which wasn't searched, and so may go far sooner than this.", "Some of these results are doubtful; see the notes after them."], "top_eV": {"r²SCAN+rVV10": 2.78, "rev-vdW-DF2": 2.71, "optB88-vdW": 2.79, "spread": "0.08 eV (3%)"}, "reaction_energy_eV": {"r²SCAN+rVV10": 2.07, "rev-vdW-DF2": 2.01, "optB88-vdW": 2.04, "spread": "0.06 eV (3%)"}, "vibrations": "calculated and estimated", "log10_rate_of_crossing_its_top_per_molecule_per_second": {"r²SCAN+rVV10": [-19.1, -12.9, -8.7], "rev-vdW-DF2": [-18.3, -12.3, -8.2], "optB88-vdW": [-19.3, -13.0, -8.8], "spread": [1.0, 0.7, 0.6]}, "notes_on_the_results": {"doubts": ["By r²SCAN+rVV10 at 250 °C its product mostly falls back, so its rate of crossing is an upper limit on its decomposing by this path.", "In C₂H₃O₂* → C₂H₃O* + O* nothing was followed to the gas. Its products lie where the path ended, which may be far above their lowest places. So the molecule may decompose nearly as fast as it crosses that top."]}}, "loss_by_H₂O": {"equation": "C₂H₃O₂* + H₂O → AcOH + OH*", "doubts": ["Some of these results are doubtful; see the notes after them."], "top_eV": {"r²SCAN+rVV10": 0.61, "rev-vdW-DF2": 0.79, "optB88-vdW": 0.77, "spread": "0.18 eV (30%)"}, "note": "In r²SCAN+rVV10 its top is crossed far faster than this, and the rate is set by the escape of what leaves.", "reaction_energy_with_the_by_product_adsorbed_eV": {"r²SCAN+rVV10": 0.48, "rev-vdW-DF2": 0.65, "optB88-vdW": 0.63, "spread": "0.17 eV (35%)"}, "reaction_energy_with_the_by_product_in_the_gas_eV": {"r²SCAN+rVV10": 1.57, "rev-vdW-DF2": 1.38, "optB88-vdW": 1.5, "spread": "0.19 eV (12%)"}, "vibrations": "calculated", "log10_rate_per_molecule_per_second": {"r²SCAN+rVV10": [-10.6, -7.1, -4.7], "rev-vdW-DF2": [-8.4, -5.7, -4.3], "optB88-vdW": [-9.8, -6.5, -4.5], "spread": [2.2, 1.4, 0.4]}, "notes_on_the_results": {"doubts": ["This is of H₂O's binding. The face has rearranged under the bound molecule, in that 1 of its Ru–O bonds parted. The binding includes that, and no barrier to it was searched for."]}}}, "HfO₂": {"height_Å": 2.2, "bonds_to_the_face": {"C–Hf": {"for_each_molecule": 0.2, "mean_Å": 2.74}, "O–Hf": {"for_each_molecule": 2.4, "mean_Å": 2.26}}, "share_of_the_face_hidden_from_above": 0.95, "widest_opening_with_one_missing_Å": 1.4, "energy_of_adding_the_first_eV": {"r²SCAN+rVV10": -0.66, "rev-vdW-DF2": -0.55, "optB88-vdW": -0.63, "HSE06-D3(BJ)": -0.63, "ωB97M-V": -0.67, "spread": "0.12 eV (18%)"}, "loss_by_H₂O": {"equation": "C₂H₃O₂* + H₂O → AcOH + OH*", "doubts": ["Where a top has no imaginary vibration, its softest one is taken as the reaction's.", "Some of these results are doubtful; see the notes after them."], "top_eV": {"r²SCAN+rVV10": 0.53, "rev-vdW-DF2": 0.6, "optB88-vdW": 0.54, "HSE06-D3(BJ)": 0.61, "ωB97M-V": 0.56, "spread": "0.08 eV (15%)"}, "reaction_energy_with_the_by_product_in_the_gas_eV": {"r²SCAN+rVV10": 0.88, "rev-vdW-DF2": 0.72, "optB88-vdW": 0.86, "ωB97M-V": 0.97}, "vibrations": "calculated", "log10_rate_per_molecule_per_second": {"r²SCAN+rVV10": [-5.6, -4.2, -3.2], "rev-vdW-DF2": [-6.4, -4.9, -3.8], "optB88-vdW": [-5.7, -4.3], "HSE06-D3(BJ)": [-6.5, -5.0, -3.9], "ωB97M-V": [-6.0, -4.5, -3.5]}, "notes_on_the_results": {"doubts": ["Another proposed path, which might be lower, came to nothing in DFT.", "Its top has no imaginary vibration among the atoms that were moved, so it's very flat, or needs more of the face to move.", "The layer is crowded, in that its weakest molecule gains 0.8 eV less than a lone one in r²SCAN+rVV10. Any one molecule's loss can relieve that, so a fast loss may only thin the layer."]}}, "notes_on_the_results": {"doubts": ["At 200 °C, with the inhibitor at 100 Pa and what it gives off at 0.1 Pa, this layer's free energy is about 0.3 eV a cell above that of a layer of 7 molecules, by r²SCAN+rVV10 and a lone molecule's thermal terms. So it would fill only with more of the inhibitor, or less of that gas."]}}}, "precursor_on_a_full_layer": {"Ru(0001)": {"cell": "1.57 nm², with 184 atoms in the slab and its layer, 2×2 k-points and a cutoff of 540 eV", "whole_molecule": {"held_by": "no bond or hydrogen bond, going by distances", "shortest_distances_Å": {"its H to an inhibitor's H": 2.26}, "height_of_its_Hf_above_the_undisturbed_layer's_highest_heavy_atom_Å": 4.2, "bader_charge_of_the_bound_molecule_e": 0.01, "binding_energy_eV": {"r²SCAN+rVV10": -0.59, "rev-vdW-DF2": -0.49, "optB88-vdW": -0.78, "spread": "0.29 eV (49%)"}, "vibrations": "estimated", "desorption": {"log10_rate_constant_per_second": {"r²SCAN+rVV10": ["at once", "at once", "at once"], "rev-vdW-DF2": ["at once", "at once", "at once"], "optB88-vdW": [11.1, 12.7, "at once"]}}}, "fastest_reaction_by_r²SCAN+rVV10_at_250_C": {"equation": "Hf(NMe₂)₄ → C₈H₂₃HfN₄* + H*, by C–H scission", "doubts": ["Its way in between the inhibitors wasn't followed all the way from the gas, and may have a higher point.", "Some of these results are doubtful; see the notes after them."], "sort": "scission of one of its C–H bonds", "lengths_at_its_top_Å": {"C–H, parting": 1.75}, "barrier_eV": {"r²SCAN+rVV10": 2.73, "rev-vdW-DF2": 3.0, "optB88-vdW": 2.98, "spread": "0.27 eV (10%)"}, "top_eV": {"r²SCAN+rVV10": 2.15, "rev-vdW-DF2": 2.51, "optB88-vdW": 2.21, "spread": "0.36 eV (17%)"}, "reaction_energy_eV": {"r²SCAN+rVV10": 0.97, "rev-vdW-DF2": 1.17, "optB88-vdW": 0.91, "spread": "0.26 eV (27%)"}, "vibrations": "estimated", "log10_prefactor_per_second_at_250_C": 9.9, "notes_on_the_results": {"doubts": ["Its product has a HfC₈H₂₃N₄ with no bond to the face or the layer. Whether that would stay wasn't calculated.", "The search moved inhibitors by up to 2.3 Å across the face, and the energies include that. No barrier to those moves was calculated, so the layer may block more than this shows."]}}, "log10_rate_of_the_fastest_reaction_per_site_per_second": {"r²SCAN+rVV10": [-29.6, -24.9, -21.8], "rev-vdW-DF2": [-33.9, -28.5, -24.7], "optB88-vdW": [-30.2, -25.5, -22.2], "spread": [4.3, 3.6, 2.9]}}, "HfO₂": {"cell": "1.19 nm², with 145 atoms in the slab and its layer, 1×1 k-points and a cutoff of 540 eV", "whole_molecule": {"held_by": "bonding of its Hf to an inhibitor's O", "shortest_distances_Å": {"its Hf to an inhibitor's O": 2.33}, "height_of_its_Hf_above_the_undisturbed_layer's_highest_heavy_atom_Å": 1.8, "bader_charge_of_the_bound_molecule_e": 0.0, "binding_energy_eV": {"r²SCAN+rVV10": -1.04, "rev-vdW-DF2": -0.87, "optB88-vdW": -1.19, "HSE06-D3(BJ)": -1.01, "ωB97M-V": -1.14, "spread": "0.32 eV (31%)"}, "vibrations": "estimated", "desorption": {"log10_prefactor_per_second_at_250_C": 20.9, "log10_rate_constant_per_second": {"r²SCAN+rVV10": [9.7, 11.8, "at once"], "rev-vdW-DF2": [11.7, "at once", "at once"], "optB88-vdW": [7.9, 10.4, 12.1], "HSE06-D3(BJ)": [10.1, 12.2, "at once"], "ωB97M-V": [8.6, 10.9, 12.5], "spread": [3.8, null, null]}}}, "reactions": "The layer leaves no site for exchange of its NMe₂ with the face's O–H. The layer leaves no site for a reaction in which the face's O–H bond parts. The clean face's reaction Hf(NMe₂)₄ → Hf(NMe₂)₃* + NMe₂* wasn't searched here. The products of an attack at the O that anchors the inhibitor, with a ligand going to the face's Hf didn't keep their bonds as DFT relaxed them."}}, "precursor_on_a_layer_with_one_molecule_missing": {"Ru(0001)": {"cell": "1.57 nm², with 177 atoms in the slab and its layer, 2×2 k-points and a cutoff of 540 eV", "whole_molecule": {"held_by": "no bond or hydrogen bond, going by distances", "shortest_distances_Å": {"its H to an inhibitor's H": 2.21}, "height_of_its_Hf_above_the_undisturbed_layer's_highest_heavy_atom_Å": 4.0, "bader_charge_of_the_bound_molecule_e": 0.01, "binding_energy_eV": {"r²SCAN+rVV10": -0.62, "rev-vdW-DF2": -0.51, "optB88-vdW": -0.79, "spread": "0.28 eV (45%)"}, "vibrations": "estimated", "desorption": {"log10_rate_constant_per_second": {"r²SCAN+rVV10": ["at once", "at once", "at once"], "rev-vdW-DF2": ["at once", "at once", "at once"], "optB88-vdW": [11.0, 12.6, "at once"]}}}, "fastest_reaction_by_r²SCAN+rVV10_at_250_C": {"equation": "Hf(NMe₂)₄ → C₈H₂₃HfN₄* + H*, by C–H scission", "doubts": ["Some of these results are doubtful; see the notes after them."], "sort": "scission of one of its C–H bonds", "lengths_at_its_top_Å": {"C–H, parting": 1.94}, "barrier_eV": {"r²SCAN+rVV10": 0.91, "rev-vdW-DF2": 1.18, "optB88-vdW": 1.12, "spread": "0.27 eV (30%)"}, "vibrations": "estimated", "log10_prefactor_per_second_at_250_C": 10.4, "notes_on_the_results": {"doubts": ["By r²SCAN+rVV10 at 250 °C its H could return within a second, so its rate holds only if that H is carried off.", "Its saddle wasn't followed down to the reactants and the products.", "Its product has a HfC₈H₂₃N₄ with no bond to the face or the layer. Whether that would stay wasn't calculated."]}}, "other_reactions": [{"equation": "[C₂H₃O₂]* + Hf(NMe₂)₄ → NMe₂* + [C₂H₃O₂]Hf(NMe₂)₃*, where the inhibitor's group is in square brackets", "doubts": ["Some of these results are doubtful; see the notes after them."], "notes_on_the_results": {"doubts": ["Its product is a neutral HfC₈H₂₁N₃O₂ with no bond to the face or the layer, which could desorb. That wasn't calculated, so its rate isn't that of anything's staying, and leaves out any escape before that product falls back."]}}]}}, "comparison": {"about": "These are calculated steps on ideal slabs, and no forecast of whether or where a film grows, even where the methods agree. A rule that we built on such steps called 22 of 50 published cases of selective deposition rightly (44%), where always saying “no selectivity” gets 25. What follows comes from the same states as the rates above. The precursor's uptake is how often an empty site gains it for at least a second. Where the bound molecule stays that long, every collision is assumed to count, less any that a calculated saddle before that state turns back. Otherwise it's the collisions times the chance of its likeliest reaction that leaves its central atom there. It has a range where a product can fall back or carry that atom off, or where the whole molecule, if it ignored its neighbours, would fill most sites but leaves within a second, as the further step that uses that state up takes a second or no time. Where r²SCAN+rVV10 has a by-product leave within that second, its calculated exit is the further step, and gives no range. By our own criterion the inhibitor stays where a lone molecule takes the layer's form within 100 s at 100 Pa, and then can't return to the gas within a second. A form that loses an H to a metal, or an acidic one to a bare metallic nitride's N or a metal's adsorbed O (whose hop to the metal is assumed), stays instead unless it's over 0.2 eV uphill in free energy, with that H adsorbed or gone as H₂ at 0.1 Pa, and always where we lack the H's energy. The layer is then taken to be complete, unless heat removes one of its molecules, or takes one over the top of a scission on a metal (other than a β hydrogen's), within a second, which may only thin it, and the precursor then has no rate. Nor has it where a form that wouldn't last crosses such a top, or loses one of two fragments other than H, sooner than it returns to the gas. Otherwise, where no form stays the surface is taken to be clean, though a few molecules may still break there, and where only another form does, whose layer wasn't calculated, the precursor has no rate. A layer is full by our own cut-off on what a further molecule gains, and a missing molecule's site is as it was before the inhibitor came. Further bonds, cross-links and reactions of a molecule's leftover ligands are left out, and only a few sorts of loss were searched. A form that has given off a by-product is assumed not to return, though on a hydroxylated oxide it might, by taking a neighbouring OH's proton.", "the_inhibitor's_fate": {"Ru(0001)": {"note": "These leave out a possible way of decomposing, which wasn't searched.", "r²SCAN+rVV10": ["stays", "stays", "stays"], "rev-vdW-DF2": ["stays", "stays", "stays"], "optB88-vdW": ["stays", "stays", "stays"]}, "HfO₂": {"note": "These leave out its decomposition, which has no calculated rate.", "r²SCAN+rVV10": ["stays but may not fill its layer", "stays but may not fill its layer", "stays but may not fill its layer"], "rev-vdW-DF2": ["stays but may not fill its layer", "stays but may not fill its layer", "stays but may not fill its layer"], "optB88-vdW": ["stays", "stays", "stays"], "HSE06-D3(BJ)": ["stays but may not fill its layer", "stays but may not fill its layer", "stays but may not fill its layer"], "ωB97M-V": ["stays but may not fill its layer", "stays but may not fill its layer", "stays"]}}, "log10_of_the_precursor's_uptake_on_Ru(0001)_over_that_on_HfO₂": {"without the inhibitor": {"r²SCAN+rVV10": [0.0, 0.0, 0.0], "rev-vdW-DF2": [0.0, 0.0, 0.2], "optB88-vdW": [0.0, 0.0, 0.0], "spread": [0.0, 0.0, 0.2]}}, "at_250_C": {"the inhibitor": "By r²SCAN+rVV10, on Ru(0001) the inhibitor stays, and on HfO₂ it stays but may not fill its layer. On Ru(0001) the layer may decompose far sooner than calculated, by a scission that wasn't searched. On HfO₂ the full layer's free energy is about 0.3 eV a cell above that of 7 of its 8 molecules, with its by-product at 0.1 Pa, so it may not fill. On HfO₂ no rate is given for the layer's loss by heat. The film's own surface is like HfO₂, so in this model further doses of the inhibitor would fare on the film as they do there.", "without the inhibitor": "By r²SCAN+rVV10, on Ru(0001) the precursor binds by 4.0 eV and stays, and is assumed to be taken up at every collision, which is an upper limit, as any barrier on its way in is left out. On HfO₂ the precursor is taken up by reacting (O–H* + Hf(NMe₂)₄ → O–Hf(NMe₂)₃* + HNMe₂), at about 10^4 s⁻¹. Its calculated uptake is within tenfold on the two by all 3 methods. It's over 1 s⁻¹ on both by all 3 methods."}}, "run_times": {"about": "Measured hours of all the calculations that this pair draws on, most of which other records share. A card is a GPU.", "programs": ["dft", "dft", "PET-MAD-S 1.6.0", "dft-python", "simple-dftd3 1.7"], "r²SCAN+rVV10": {"core_hours": 1807.81}, "rev-vdW-DF2": {"core_hours": 253.61}, "optB88-vdW": {"core_hours": 256.98}, "HSE06-D3(BJ)": {"core_hours": 7.78, "card_hours": 0.3}, "ωB97M-V": {"core_hours": 29.81, "card_hours": 0.62}, "searches, and other runs": {"core_hours": 892.56, "card_hours": 0.36}}}